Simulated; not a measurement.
{"formula": "La3Cu2", "space_group": "I4/mmm", "property": "relaxed structure and formation energy", "method": {"name": "r²SCAN", "program": "dft", "known_error": "On alloys and other crystals with few anions or none in our tests, it missed measured formation enthalpies by 0.05 eV per atom and volumes by 1.5% on average. Its competing phases and elements may have used any of our builds. Put on one zero, their energies agreed within 0.13 meV per atom in nine of ten, but about one magnetic run in fifty ended in another state."}, "notes": ["A learned potential took the relaxation's first steps, and DFT finished it. No distortion of lower symmetry was looked for, except any that an order of spins or orbitals brings, so the crystal may be unstable against one.", "The hull is built from a list of measured and predicted phases of these elements, in the same method. Most of those were relaxed by a learned potential and then loosely by DFT, which in a few left the potential's cell as it was.", "In our tests the cohesive energies of 22 transition metals missed by 0.4 eV per atom on average, and a compound carries its elements' errors in proportion.", "The states at the Fermi level are averaged over about 0.1 eV.", "A label such as La1 counts that element's sites, in the structure's order.", "The formation energy is relative to double hcp La and fcc Cu.", "Our list of phases has no other structure of this formula, so none was compared."], "caution": "Some of these results are doubtful; see the notes after them.", "values": {"formation_energy_eV_per_atom": -0.089, "energy_above_hull_meV_per_atom": 45, "cohesive_energy_eV_per_atom": 4.01, "band_gap_eV": 0.0, "states_at_fermi_level_per_eV_per_atom": 0.88, "unenhanced_sommerfeld_coefficient_mJ_per_K2_per_mol_of_atoms": 2.07, "density_g_per_cm3": 6.7, "volume_Å3_per_atom": 26.97, "magnetic_order": "ferromagnetic", "kind_of_order_is_decided_in_this_method": true, "net_moment_μB_per_formula_unit": 0.66, "dimensions_of_bonding": 3, "is_polar": false, "nearest_neighbours_Å": {"La–Cu": 3.12}, "neighbours": {"La1": "8 Cu at 3.19 Å and 6 La (2 at 3.54 and 4 at 3.69 Å)", "La2": "4 Cu at 3.12 Å and 9 La (1 at 3.54, 4 at 3.69 and 4 at 3.85 Å)", "Cu": "8 La (4 at 3.12 and 4 at 3.19 Å)"}, "shortest_distances_of_other_pairs_Å": {"Cu–Cu": 3.66}, "lowest_mixture_of_other_formulas": [{"formula": "La2Cu", "space_group": "Pnma", "share_of_atoms": 0.6, "formation_energy_eV_per_atom": -0.115, "structure_is_by_analogy": true}, {"formula": "LaCu", "space_group": "Pnma", "share_of_atoms": 0.4, "formation_energy_eV_per_atom": -0.162, "structure_is_from": "the Materials Project"}], "energy_above_that_mixture_meV_per_atom": 45}, "structure": {"cell": {"a": 3.689, "c": 19.823}, "sites": [["La", "2a", 0, 0, 0], ["La", "4e", 0, 0, 0.1787], ["Cu", "4e", 0, 0, 0.4077]], "relaxed_in": "r²SCAN", "before_relaxation": {"source": "a calculated one from the Alexandria database", "space_group": "I4/mmm", "cell": {"a": 3.677, "c": 19.971}, "sites": [["La", "2a", 0, 0, 0], ["La", "4e", 0, 0, 0.179], ["Cu", "4e", 0, 0, 0.4085]]}}, "notes_on_the_results": {"notes": ["The relaxed crystal is itself among the listed phases, one from Alexandria.", "DFT often gives a metal weak moments that the real one lacks, so this one's may not be real."]}, "run_times": {"relaxation_and_ground_state": ["The learned potential PET-MAD, first guess at the structure, which DFT may not use (5 atoms): 15 s on 4 vCPUs (AMD EPYC).", "r²SCAN single point, 10 runs: from 6 s (5 atoms, 256 k-points, light settings) to 2.3 min (10 atoms, 128 k-points, spin-polarised, light settings) on 4 vCPUs, summing to 6.1 min.", "r²SCAN relaxation, 2 runs (5 atoms, 288 k-points): 9 s (4 steps) and 27 s (spin-polarised, 6 steps) on 4 vCPUs (Intel Xeon 6975P-C).", "r²SCAN single point with band energies (5 atoms, 675 k-points, bands at 157 k-points, spin-polarised): 32 s on 4 vCPUs (Intel Xeon 6975P-C).", "Together these used 30 vCPU-minutes."]}}